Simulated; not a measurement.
{"formula": "Zr12IrIn3", "space_group": "P4/mmm", "property": "relaxed structure and formation energy", "method": {"name": "r²SCAN", "program": "dft", "known_error": "On alloys and other crystals with few anions or none in our tests, it missed measured formation enthalpies by 0.05 eV per atom and volumes by 1.5% on average. Its competing phases and elements may have used any of our builds. Put on one zero, their energies agreed within 0.13 meV per atom in nine of ten, but about one magnetic run in fifty ended in another state."}, "notes": ["A learned potential took the relaxation's first steps, and DFT finished it. No distortion of lower symmetry was looked for, except any that an order of spins or orbitals brings, so the crystal may be unstable against one.", "The values with spin–orbit coupling rest on a further run, with no atom moved. All the others leave it out.", "The hull is built from a list of measured and predicted phases of these elements, in the same method. Most of those were relaxed by a learned potential and then loosely by DFT, which in a few left the potential's cell as it was.", "In our tests the cohesive energies of 22 transition metals missed by 0.4 eV per atom on average, and a compound carries its elements' errors in proportion.", "The states at the Fermi level are averaged over about 0.1 eV.", "A label such as Zr1 counts that element's sites, in the structure's order.", "The formation energy is relative to ω-Zr (lower in r²SCAN than its usual form), fcc Ir and tetragonal In.", "Our list of phases has no other structure of this formula, so none was compared."], "structure": {"cell": {"a": 4.515, "c": 17.067}, "sites": [["Zr", "1a", 0, 0, 0], ["Zr", "1b", 0, 0, 0.5], ["Zr", "2g", 0, 0, 0.2395], ["Zr", "4i", 0, 0.5, 0.109], ["Zr", "4i", 0, 0.5, 0.3716], ["Ir", "1c", 0.5, 0.5, 0], ["In", "1d", 0.5, 0.5, 0.5], ["In", "2h", 0.5, 0.5, 0.2414]], "relaxed_in": "r²SCAN", "before_relaxation": {"source": "a calculated one from the Alexandria database", "space_group": "P4/mmm", "cell": {"a": 4.524, "c": 17.102}, "sites": [["Zr", "1a", 0, 0, 0], ["Zr", "1b", 0, 0, 0.5], ["Zr", "2g", 0, 0, 0.2396], ["Zr", "4i", 0, 0.5, 0.1099], ["Zr", "4i", 0, 0.5, 0.3719], ["Ir", "1c", 0.5, 0.5, 0], ["In", "1d", 0.5, 0.5, 0.5], ["In", "2h", 0.5, 0.5, 0.2421]]}}, "values": {"formation_energy_eV_per_atom": -0.292, "energy_above_hull_meV_per_atom": 75, "cohesive_energy_eV_per_atom": 5.45, "band_gap_eV": 0.0, "states_at_fermi_level_per_eV_per_atom": 0.96, "unenhanced_sommerfeld_coefficient_mJ_per_K2_per_mol_of_atoms": 2.25, "density_g_per_cm3": 7.79, "volume_Å3_per_atom": 21.75, "magnetic_order": "none", "formation_energy_with_spin_orbit_eV_per_atom": -0.296, "band_gap_with_spin_orbit_eV": 0.0, "states_at_fermi_level_with_spin_orbit_per_eV_per_atom": 0.95, "dimensions_of_bonding": 3, "is_polar": false, "nearest_neighbours_Å": {"Zr–Ir": 2.93, "Zr–Zr": 2.93, "Zr–In": 3.15}, "neighbours": {"Zr1": "8 Zr at 2.93 Å and 4 Ir at 3.19 Å [cuboctahedron]", "Zr2": "8 Zr at 3.15 Å and 4 In at 3.19 Å [cuboctahedron]", "Zr3 and Zr5": "8 Zr at 3.15 to 3.19 Å and 4 In at 3.15 to 3.19 Å [cuboctahedron]", "Zr4": "9 Zr (8 at 2.93 to 3.19 and 1 at 3.72 Å), 2 Ir at 2.93 Å and 2 In at 3.19 Å", "Ir": "12 Zr (8 at 2.93 and 4 at 3.19 Å) [cuboctahedron]", "In1 and In2": "12 Zr at 3.15 to 3.19 Å [cuboctahedron]"}, "lowest_mixture_of_other_formulas": [{"formula": "Zr3In", "space_group": "Pm-3m", "share_of_atoms": 0.75, "formation_energy_eV_per_atom": -0.298, "structure_is_from": "the Materials Project"}, {"formula": "Zr2Ir", "space_group": "Pnma", "share_of_atoms": 0.188, "formation_energy_eV_per_atom": -0.765, "structure_is_from": "Alexandria"}, {"formula": "Zr", "share_of_atoms": 0.062}], "energy_above_that_mixture_meV_per_atom": 75}, "notes_on_the_results": {"notes": ["No lower state came from starting with parallel or opposed spins."]}, "run_times": {"relaxation_and_ground_state": ["The learned potential PET-MAD, first guess at the structure, which DFT may not use (16 atoms): 11 s on 4 vCPUs (Intel Xeon).", "r²SCAN single point, 16 runs (16 atoms): from 14 s (98 k-points, light settings) to 52 s (98 k-points, spin-polarised, light settings) on 4 vCPUs (Intel Xeon), summing to 8.5 min.", "r²SCAN single point, 3 runs (32 atoms, spin-polarised, light settings): from 11 s (49 k-points) to 71 s (50 k-points) on 16 vCPUs, summing to 2.0 min.", "r²SCAN relaxation (16 atoms, 128 k-points, 5 steps): 10 s on 16 vCPUs (Intel Xeon).", "r²SCAN single point with band energies (16 atoms, 144 k-points, bands at 77 k-points): 18 s on 16 vCPUs (Intel Xeon).", "r²SCAN single point with density of states (16 atoms, 50 k-points, 400-point k-mesh for the density of states): 14 s on 16 vCPUs (Intel Xeon).", "r²SCAN+SOC single point with density of states (16 atoms, 50 k-points, 400-point k-mesh for the density of states): 28 s on 16 vCPUs (Intel Xeon).", "Together these used 85 vCPU-minutes."]}}